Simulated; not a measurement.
{"formula": "ZnN2F2", "space_group": "P-3m1", "property": "relaxed structure and formation energy", "method": {"name": "r²SCAN+rVV10", "program": "dft", "known_error": "On layered crystals in our tests, it missed measured formation enthalpies by 0.08 eV per atom and volumes by 1.9% on average; but in 131 F-rich crystals, r²SCAN+rVV10, mostly without a U, made every volume smaller than the measured one, by 6% on average. Its competing phases and elements may have used any of our builds. Put on one zero, their energies agreed within 0.13 meV per atom in nine of ten, but about one magnetic run in fifty ended in another state."}, "notes": ["A learned potential took the relaxation's first steps, and DFT finished it. No distortion of lower symmetry was looked for, except any that an order of spins or orbitals brings, so the crystal may be unstable against one.", "The hull is built from a list of measured and predicted phases of these elements, in the same method. Most of those were relaxed by a learned potential and then loosely by DFT, which in a few left the potential's cell as it was.", "The formation energy is relative to hcp Zn, N₂ molecules and F₂ molecules.", "Our list of phases has no other structure of this formula, so none was compared.", "The gap in r²SCAN+rVV10 is typically 20 to 30% too narrow, by our tests."], "values": {"formation_energy_eV_per_atom": -1.515, "energy_above_hull_meV_per_atom": 75, "cohesive_energy_eV_per_atom": 4.12, "band_gap_eV": 5.51, "gap_is_direct": true, "least_direct_gap_eV": 5.51, "density_g_per_cm3": 3.21, "volume_Å3_per_atom": 13.59, "magnetic_order": "none", "dimensions_of_bonding": 2, "is_polar": false, "nearest_neighbours_Å": {"N–N": 1.09, "Zn–F": 2.05}, "neighbours": {"Zn": "6 F at 2.05 Å [ZnF₆ octahedron, angles 79 to 101°]", "N": "1 N at 1.09 Å", "F": "3 Zn at 2.05 Å"}, "shortest_distances_of_other_pairs_Å": {"Zn–Zn": 3.16}, "lowest_mixture_of_other_formulas": [{"formula": "ZnF2", "space_group": "P4_2/mnm", "share_of_atoms": 0.6, "formation_energy_eV_per_atom": -2.619, "structure_is_from": "the Materials Project"}, {"formula": "N2", "space_group": "P4_2/mnm", "share_of_atoms": 0.4, "formation_energy_eV_per_atom": -0.047, "structure_is_from": "the Materials Project"}], "energy_above_that_mixture_meV_per_atom": 75}, "structure": {"cell": {"a": 3.159, "c": 7.86}, "sites": [["Zn", "1a", 0, 0, 0], ["N", "2c", 0, 0, 0.4305], ["F", "2d", "1/3", "2/3", 0.1193]], "relaxed_in": "r²SCAN+rVV10", "before_relaxation": {"source": "a calculated one from the Alexandria database", "space_group": "C2/m", "cell": {"a": 5.604, "b": 3.236, "c": 8.676, "beta": 91.04}, "sites": [["Zn", "2a", 0, 0, 0], ["N", "4i", 0.0024, 0, 0.4359], ["F", "4i", 0.3302, 0, 0.8905]]}}, "notes_on_the_results": {"notes": ["The crystal's relaxation began in space group C2/m with 5 atoms in the primitive cell, and ended within 0.03 Å of the higher symmetry of space group P-3m1.", "Through its 6 F, Zn shares edges with 6 Zn. That count leaves out N.", "The strongest bonds, judged by their lengths, form layers and separate N₂ groups, and the shortest contact between those is N–F at 3.05 Å.", "No moments survive from a start with parallel spins.", "The band gap is direct, at A."]}, "run_times": {"relaxation_and_ground_state": ["The learned potential PET-MAD, first guess at the structure, which DFT may not use (5 atoms): 17 s on 4 vCPUs (AMD EPYC).", "r²SCAN+rVV10 single point (5 atoms, 120 k-points, spin-polarised): 10 s on 4 vCPUs (Intel Xeon).", "r²SCAN+rVV10 relaxation, 2 runs (5 atoms, 120 k-points): 8 s (2 steps) and 15 s (13 steps) on 4 vCPUs.", "r²SCAN+rVV10 relaxation (5 atoms, 576 k-points, 2 steps): 6 s on 16 vCPUs (AMD EPYC).", "r²SCAN+rVV10 single point with band energies, 2 runs (5 atoms, 120 k-points): 7 s (bands at 24 k-points) and 10 s (bands at 233 k-points) on 4 vCPUs (AMD EPYC).", "Together these used 6.1 vCPU-minutes."]}}